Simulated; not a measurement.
{"formula": "Ba8As5H", "space_group": "I-4", "property": "relaxed structure and formation energy", "method": {"name": "r²SCAN+rVV10", "program": "dft"}, "notes": ["A learned potential took the relaxation's first steps, and DFT finished it. No distortion of lower symmetry was looked for, except any that an order of spins or orbitals brings, so the crystal may be unstable against one.", "The hull is built from a list of measured and predicted phases of these elements, in the same method. Most of those were relaxed by a learned potential and then loosely by DFT, which in a few left the potential's cell as it was.", "A label such as Ba1 counts that element's sites, in the structure's order.", "The formation energy is relative to bcc Ba, grey As and H₂ molecules.", "Our list of phases has no other structure of this formula, so none was compared.", "The gap in r²SCAN+rVV10 is typically 20 to 30% too narrow, by our tests."], "values": {"formation_energy_eV_per_atom": -1.281, "energy_above_hull_meV_per_atom": 18, "cohesive_energy_eV_per_atom": 3.81, "band_gap_eV": 1.47, "gap_is_direct": false, "least_direct_gap_eV": 1.51, "density_g_per_cm3": 5.09, "volume_Å3_per_atom": 34.36, "magnetic_order": "none", "dimensions_of_bonding": 3, "is_polar": false, "nearest_neighbours_Å": {"Ba–As": 3.21, "Ba–H": 3.29}, "neighbours": {"Ba1": "5 As at 3.21 to 3.62 Å and 1 H at 3.69 Å", "Ba2": "5 As at 3.26 to 3.57 Å and 1 H at 3.29 Å", "As1": "8 Ba (4 at 3.24 and 4 at 3.57 Å)", "As2": "8 Ba at 3.21 to 3.62 Å", "H": "8 Ba (4 at 3.29 and 4 at 3.69 Å)"}, "shortest_distances_of_other_pairs_Å": {"Ba–Ba": 3.76}, "lowest_mixture_of_other_formulas": [{"formula": "Ba5As3H", "space_group": "P6_3/mcm", "share_of_atoms": 0.643, "formation_energy_eV_per_atom": -1.269, "structure_is_by_analogy": true}, {"formula": "Ba3As2", "space_group": "I-42d", "share_of_atoms": 0.357, "formation_energy_eV_per_atom": -1.353, "structure_is_by_analogy": true}], "energy_above_that_mixture_meV_per_atom": 18}, "structure": {"cell": {"a": 9.857, "c": 9.902}, "sites": [["Ba", "8g", 0.0698, 0.3143, 0.9339], ["Ba", "8g", 0.072, 0.1788, 0.3049], ["As", "2a", 0, 0, 0], ["As", "8g", 0.1278, 0.2469, 0.6224], ["H", "2c", 0, 0.5, 0.25]], "relaxed_in": "r²SCAN+rVV10", "before_relaxation": {"source": "a calculated one from the Alexandria database", "space_group": "I-4", "cell": {"a": 10.006, "c": 10.081}, "sites": [["Ba", "8g", 0.0671, 0.3101, 0.9296], ["Ba", "8g", 0.0682, 0.183, 0.3083], ["As", "2a", 0, 0, 0], ["As", "8g", 0.1286, 0.2466, 0.6216], ["H", "2c", 0, 0.5, 0.25]]}}, "notes_on_the_results": {"notes": ["Through its 5 As and 1 H, each Ba shares faces with 5 Ba, edges with 6 Ba, and corners with 15 Ba (Ba–As/H–Ba 130 to 161°).", "The relaxed crystal is itself among the listed phases, one from Alexandria.", "No moments survive from a start with parallel spins.", "The band gap is indirect, from a point near k = (0.05, 0.23, 0) to a point near k = (0, 0, 0.11). At their nearest, the two edges' k-points lie 0.17 Å⁻¹ apart. The least direct gap lies at a point near k = (0.03, 0.11, 0.04). Here k is in the reciprocal axes of the conventional cell."], "on_the_method": {"known_error": "On compounds with a large volume per atom in our tests, it missed measured formation enthalpies by 0.06 eV per atom and volumes by 1.7% on average. Its competing phases and elements may have used any of our builds. Put on one zero, their energies agreed within 0.13 meV per atom in nine of ten, but about one magnetic run in fifty ended in another state."}}, "run_times": {"relaxation_and_ground_state": ["The learned potential PET-MAD, first guess at the structure, which DFT may not use (14 atoms): 9 s on 4 vCPUs (AMD EPYC).", "r²SCAN+rVV10 single point (14 atoms, 3×3×3 k-mesh, spin-polarised): 25 s on 4 vCPUs (Intel Xeon).", "r²SCAN+rVV10 relaxation, 2 runs (14 atoms): 6 s (3×3×3 k-mesh, 6 steps) and 16 s (96 k-points, 2 steps) on 16 vCPUs.", "r²SCAN+rVV10 single point with band energies, 2 runs (14 atoms, 3×3×3 k-mesh): 18 s (bands at 34 k-points) and 25 s (bands at 45 k-points) on 16 vCPUs (Intel Xeon).", "r²SCAN+rVV10 single point with band energies, 2 runs (14 atoms, 3×3×3 k-mesh): 18 s (bands at 13 k-points) and 38 s (bands at 15 k-points) on 4 vCPUs (Intel Xeon).", "Together these used 23 vCPU-minutes."]}}